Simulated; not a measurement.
{"formula": "Sr2MgMoO6", "space_group": "I4/m", "property": "surface energy and band edges", "of": {"face": "(0 0 1)", "terminations": ["MgMoO4, with Sr2O2 at 1.99 Å beneath it as cut", "Sr2O2, with MgMoO4 at 1.99 Å beneath it as cut"]}, "method": {"name": "r²SCAN on a slab, with HSE06 for the band edges that are marked so", "program": "dft", "known_error": "In our tests on ten faces, ionisation energies were on average 0.4 eV off in HSE06 and 0.8 in r²SCAN, and up to 1.1 and 1.7 too low (MgO), and seven faces' affinities 0.3 and 0.4 eV off on average, and up to 0.9 and 1.2; the surface energy is untested."}, "notes": ["The band edges are the crystal's own, and leave out the face's states in the gap, which either side may hold.", "The cut breaks 25.9 Sr–O (2.61 to 3.00 Å), 3.2 Mg–O (2.06 Å) and 3.2 Mo–O (1.92 Å) bonds per nm², for the two new faces together.", "The slab's two sides differ, so its energy and stress are their means, and any pair of numbers is in the order of the terminations.", "The slab is bare and stoichiometric. A learned potential (PET-OMat) chose its cut and starting positions, from which r²SCAN relaxed it, with its middle held. A reconstruction may have been missed.", "The remaining notes are on the crystal's structure and ground state.", "A measured crystal that otherwise matches it is reported with a distortion to a lower symmetry, which the calculated one lacks.", "The gap in r²SCAN is typically 20 to 30% too narrow, by our tests."], "values": {"mean_surface_energy_J_per_m2": 1.24, "ionisation_energy_eV": [6.36, 4.74], "electron_affinity_eV": [3.8, 2.17], "ionisation_energy_hse06_eV": [7.05, 5.42], "electron_affinity_hse06_eV": [3.51, 1.87], "filled_surface_states_above_valence_top_eV": 0.77, "mean_tensile_surface_stress_averaged_over_directions_N_per_m": 1.8, "outer_atoms_move_out_from_slab_middle_A": [{"Mg": 0.01, "O": -0.02, "Mo": -0.21}, {"O": 0.04, "Sr": -0.13}]}, "structure": {"cell": {"a": 5.559, "c": 7.96}, "sites": [["Sr", "4d", 0, 0.5, 0.25], ["Mg", "2a", 0, 0, 0], ["Mo", "2b", 0, 0, 0.5], ["O", "4e", 0, 0, 0.259], ["O", "8h", 0.2239, 0.2946, 0]], "relaxed_in": "r²SCAN", "starting_structure": "a calculated one from the Materials Project", "slab": {"atoms": 50, "thickness_A": 19.9, "surface_cell": {"a": 5.56, "b": 5.56, "gamma": 90.0}}}, "ground_state": {"method": "r²SCAN", "program": "dft", "energy_above_hull_meV_per_atom": 0, "magnetic_order": "none"}, "run_times": {"this_property": ["The learned potential PET-OMat, first guess at the structure, which DFT may not use (10 atoms): 12 s on 4 vCPUs (AMD EPYC).", "The learned potential PET-OMat, screening and relaxations of candidate slabs, 3 runs (at most 128 atoms): from 90 s (1 face) to 8.8 min (12 faces) on 16 vCPUs (Intel Xeon), summing to 13 min.", "r²SCAN relaxation in a fixed cell, 6 runs (cell with vacuum): from 15 s (30 atoms, 9 k-points, 6 steps) to 66 s (100 atoms, 6 k-points, 8 steps) on 16 vCPUs (AMD EPYC), summing to 3.0 min.", "r²SCAN single point, 8 runs: from 6 s (20 atoms, 72 k-points) to 59 s (100 atoms, 12 k-points, cell with vacuum) on 16 vCPUs (AMD EPYC), summing to 3.1 min.", "r²SCAN single point, 5 runs: from 10 s (10 atoms, 108 k-points) to 30 s (40 atoms, 6 k-points, cell with vacuum) on 4 vCPUs (AMD EPYC), summing to 93 s.", "r²SCAN single point with band energies, 3 runs (cell with vacuum): from 45 s (50 atoms, 16 k-points, bands at 20 k-points) to 2.9 min (100 atoms, 12 k-points, bands at 22 k-points) on 16 vCPUs (AMD EPYC), summing to 4.5 min.", "r²SCAN single point with band energies (10 atoms, 4×4×4 k-mesh, bands at 1 k-point): 7 s on 4 vCPUs (AMD EPYC).", "HSE06 single point with band energies (10 atoms, 4×4×4 k-mesh, bands at 3 k-points): 14 s on 16 vCPUs (AMD EPYC).", "HSE06 single point, 3 runs (cell with vacuum): from 2.2 min (30 atoms, 9 k-points) to 41 min (60 atoms, 6 k-points) on 16 vCPUs (AMD EPYC), summing to 50 min.", "Together these used 20 vCPU-hours.", "These runs were for 3 cuts of its faces together."]}}